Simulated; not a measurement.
{"formula": "CsReOF6", "space_group": "P2_1/c", "property": "band gap", "method": {"name": "HSE06, without phonons or spin–orbit coupling, but for the values that name the coupling", "program": "dft"}, "notes": ["The change that spin–orbit coupling makes to the gap is from HSE06 made self-consistent with it.", "HSE06's band edges weren't searched for again with the coupling, so its gap with that may really be narrower.", "Coordinates of k are in the reciprocal axes of the conventional cell."], "caution": "The crystal's structure or ground state is in some doubt; see the notes after the results.", "values": {"band_gap_eV": 5.16, "gap_type": "direct", "valence_top_at": "Γ", "conduction_bottom_at": "Γ", "least_direct_gap_eV": 5.16, "band_gap_with_spin_orbit_eV": 5.02, "least_direct_gap_with_spin_orbit_eV": 5.02}, "structure": {"cell": {"a": 8, "b": 7.17, "c": 10.706, "beta": 92.62}, "sites": [["Cs", "4e", 0.2134, 0.2325, 0.496], ["Re", "4e", 0.2809, 0.7069, 0.7464], ["O", "4e", 0.4195, 0.7335, 0.6349], ["F", "4e", 0.1095, 0.6123, 0.6328], ["F", "4e", 0.1239, 0.6673, 0.8754], ["F", "4e", 0.1435, 0.5901, 0.1915], ["F", "4e", 0.2949, 0.0606, 0.2437], ["F", "4e", 0.3502, 0.579, 0.3393], ["F", "4e", 0.4456, 0.6299, 0.87]], "relaxed_in": "r²SCAN", "starting_structure": "a calculated one from the Materials Project"}, "ground_state": {"method": "r²SCAN", "program": "dft", "energy_above_hull_meV_per_atom": 0, "band_gap_eV": 3.67, "band_gap_with_spin_orbit_eV": 3.53, "magnetic_order": "none"}, "notes_on_the_results": {"notes": ["The conduction bands are as low at a point near k = (0.27, 0.33, 0.21), to within 0.01 eV.", "The remaining notes are on the crystal's structure and ground state.", "The crystal's relaxation moved far from the starting structure.", "The ground state's band edges weren't searched for again with spin–orbit coupling, so its gap with that may be too wide."], "on_the_method": {"known_error": "In our tests on 35 oxides of early transition metals to which it gave over 4 eV, HSE06's gap was always wider than the measured one, mostly an edge of absorption, by 1.0 eV on average."}}, "run_times": {"this_property": ["HSE06 single point with band energies, 2 runs (36 atoms): 27 s (8 k-points, bands at 1 k-point) and 30 s (12 k-points, bands at 7 k-points) on 16 vCPUs (AMD EPYC).", "HSE06+SOC single point with band energies (36 atoms, 8 k-points, bands at 1 k-point): 2.2 min on 32 vCPUs (AMD EPYC).", "Together these used 85 vCPU-minutes."]}}